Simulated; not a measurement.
{"formula": "AgZn7", "space_group": "Fm-3m", "property": "Bader charges", "method": {"name": "r²SCAN, with Bader's analysis of the density", "program": "our DFT code", "known_error": "In our tests on over 100 crystals, our DFT code's and VASP's mean charges of an element differed by 0.01 e in the median, and by about 0.3 e at most, in perchlorates, where our DFT code's match a calculation with all the electrons."}, "notes": ["Sites are numbered by element in the order of the structure's list, and are given only where an element's atoms differ by 0.05 e or more.", "A Bader charge is not an oxidation state: in a salt it's usually smaller, and in an alloy it also counts how the atoms share the space.", "Our own script averages the atoms' charges, and gives any maximum of the density on a bond between two like atoms of a non-metal or metalloid to those atoms.", "Electrons between the atoms, as in an electride, count as an atom's unless the density has a maximum there."], "structure": {"cell": {"a": 7.751}, "sites": [["Ag", "4a", 0, 0, 0], ["Zn", "4b", 0.5, 0.5, 0.5], ["Zn", "24d", 0, 0.25, 0.25]], "relaxed_in": "r²SCAN", "starting_structure": "a calculated one from the Alexandria database"}, "values": {"mean_charges_e": {"Ag": -0.34, "Zn": 0.05}, "charges_of_unlike_sites_e": {"Zn1": 0.0, "Zn2": 0.06}, "mean_basin_volumes_Å3": {"Ag": 17.4, "Zn": 14.1}}, "ground_state": {"method": "r²SCAN", "program": "our DFT code", "energy_above_hull_meV_per_atom": 51, "magnetic_order": "none"}, "run_times": {"this_property": ["Our DFT code, r²SCAN single point with Bader charges (8 atoms, 9×9×9 k-mesh): 11 s on 4 vCPUs (AMD EPYC)."]}}